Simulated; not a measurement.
{"material": "amorphous In₁₁Ag₇Se₅₂Te₃₀", "nominal_atomic_percent": {"Ag": 7.0, "In": 11.0, "Se": 52.0, "Te": 30.0}, "how_its_cells_were_made": "The learned potential PET-MAD-S 1.6 cooled 6 melts of about 100 atoms (starting temperature 900 to 1000 K) at 6.7 to 7.5 K/ps, under 1 GPa and with its pressure corrected to DFT's, to 45% of their starting temperature, and then to 300 K in a few ps. VASP, in r²SCAN+rVV10 without spin, then relaxed each glass's atoms and volume at 0 K. The melts were cooled under a load, which was chosen to bring six trial glasses near their measured densities. So fast a quench leaves more disorder than a real glass has, and the composition may really crystallise or unmix.", "cells": 6, "density": {"method": "The volume that VASP's r²SCAN+rVV10 gave after the learned potential's quench.", "known_error": "It was about 4% under the measured density in 32 chalcogenide glasses and films.", "g_per_cm3": 5.54}, "thermal_conductivity": {"method": "Calculated by the harmonic theory of Allen and Feldman, in r²SCAN+rVV10 without spin, by our plane-wave PAW DFT code. That relaxed each cell's atoms again at its volume, to 0.003 eV/Å, and found its force constants by perturbation theory, at 420 eV and Γ. They were interpolated to 4×4×4 wavevectors. The long-ranged forces of the Born charges are left out in every cell, where the filled and empty levels at that k-point, which may be a defect's, lie within 0.5 eV, and the levels there are smeared by 0.05 eV. A mode's diffusivity sums its couplings to the others by the heat flux, and we gave that sum's delta function a Gaussian's standard deviation of 0.31 to 0.32 meV, which is four spacings of the lower half of the modes. The modes have Bose–Einstein statistics, and the structure is frozen at every temperature. Anharmonicity, the long free paths of sound waves, any electrons' heat and a film's interfaces are left out.", "known_error": "It usually reads low, and it failed its check on changes. For about 35 chalcogenide glasses and films at room temperature, it gave a median of about 0.75 of the measured value, and 0.6 to 1.15 for eight in ten. Most bulk selenides read about 0.7, as did Ge₂Sb₂Te₅, the best-measured film, while one laboratory's films and two Te-rich glasses mostly read high. It followed the changes among bulk Ge–Ga–Se glasses, but among like tellurides it did worse than assuming none. Other temperatures are unchecked, and many such glasses soften or crystallise below 600 K.", "numerical_tests": "In tests on about ten chalcogenide cells, another k-point moved the value at 300 K by up to 4%, and the recommended 500 eV by about 1% at most. Leaving out the Born charges' forces lowered it by 2 to 6%. VASP's force constants, with our own sum, gave 7% more in one cell. Twice the atoms moved GeSe₂'s by −1 ± 3%.", "at_300_k_w_per_m_k": 0.157, "its_standard_error_over_the_cells": 0.005, "by_cell_at_300_k_w_per_m_k": {"1": 0.17, "2": 0.154, "3": 0.152, "4": 0.151, "5": 0.172, "6": 0.144}, "thermal_diffusivity_at_300_k_mm2_per_s": 0.117, "by_temperature_w_per_m_k": {"100 K": 0.146, "150 K": 0.153, "200 K": 0.155, "250 K": 0.156, "300 K": 0.157, "400 K": 0.158, "500 K": 0.158, "600 K": 0.158}}, "minimum_thermal_conductivity": {"method": "Cahill and Pohl's formula, for comparison, with the speeds of sound from Voigt's averages of VASP's r²SCAN+rVV10 elastic constants. For those a learned potential proposed how the ions follow a strain.", "known_error": "It reads high. For about 35 chalcogenides, the value at 300 K was a median 1.3 times the measured one, and 1.1 to 2.1 for eight in ten. Such cells' Young's moduli average about 14% under the measured ones, so the speeds are probably a little low.", "longitudinal_and_transverse_speeds_km_per_s": [2.45, 1.29], "at_300_k_w_per_m_k": 0.29, "at_high_temperature_w_per_m_k": 0.29}, "thermodynamics": {"method": "Our harmonic sums over the same r²SCAN+rVV10 modes of our DFT code, at constant volume.", "known_error": "They weren't checked against measurements. They leave out anharmonicity, expansion, the glass transition and the configurational entropy.", "heat_capacity_j_per_g_k": {"100 K": 0.198, "150 K": 0.223, "200 K": 0.234, "250 K": 0.24, "300 K": 0.243, "400 K": 0.246, "500 K": 0.248, "600 K": 0.249}, "vibrational_entropy_at_300_k_j_per_k_and_mole_of_atoms": 46.6, "zero_point_energy_mev_per_atom": 20.5}, "vibrations": {"method": "Our sums over the same harmonic r²SCAN+rVV10 modes and Allen–Feldman diffusivities of our DFT code, with the cells pooled. A participation ratio is 1 where all atoms share a mode's energy equally.", "known_error": "They weren't checked against measurements. In four cells of various glasses, VASP's wavenumbers agreed within about 5 cm⁻¹ (root mean square). So small a cell describes the lowest band poorly, and overstates a localised mode's participation ratio.", "columns": ["per cent of the modes", "their mean diffusivity in mm²/s", "per cent of the conductivity at 300 K", "their mean participation ratio at Γ"], "by_wavenumber_per_cm": {"0 to 20": [2.9, 0.438, 11.2, 0.32], "20 to 40": [11.6, 0.256, 26.1, 0.44], "40 to 60": [14.2, 0.188, 23.6, 0.48], "60 to 80": [12.9, 0.143, 16.2, 0.45], "80 to 100": [10.5, 0.104, 9.5, 0.36], "100 to 120": [8.3, 0.067, 4.8, 0.26], "120 to 140": [6.6, 0.045, 2.6, 0.19], "140 to 160": [6.9, 0.038, 2.2, 0.18], "160 to 180": [6.3, 0.023, 1.2, 0.13], "180 to 200": [6.6, 0.023, 1.2, 0.14], "200 to 220": [7.2, 0.019, 1.1, 0.12], "220 to 240": [4.0, 0.008, 0.3, 0.06], "240 to 260": [1.4, 0.003, 0.0, 0.03], "260 to 280": [0.6, 0.001, 0.0, 0.03]}}, "run_times": ["r²SCAN+rVV10 relaxation, perturbation theory and Allen–Feldman sums in our DFT code, 6 runs (100 atoms): 2,970 to 4,455 s each on 16 vCPUs (AMD EPYC)."]}